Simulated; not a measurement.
{"formula": "Y8Ni2Ru", "space_group": "C2/m", "property": "Mössbauer parameters", "of": {"nucleus": "99Ru"}, "method": {"name": "r²SCAN", "program": "dft", "known_error": "In our tests its isomer shifts missed 11 measured ones by 0.06 mm/s on average, of a range of 1.9."}, "notes": ["The parameters are for atoms at rest. Velocities are for the γ ray of 89.4 keV. The coupling is eQVzz, for the excited level's tabulated quadrupole moment Q of +231 mb (Stone, IAEA, INDC(NDS)-0833, 2021).", "The hyperfine field rests on the calculated magnetic order, leaves out its orbital and dipolar parts, which can be as large, and isn't given as a value. In our tests on two oxides, with parallel spins, it was 0.9 and 2.9 times the measured one.", "The isomer shift is against Ru metal, from the density at the nucleus by a straight line that is fitted to the measured shifts of 11 sites. Four of those are complex ions, which we calculated in salts of our own choice. We haven't compared this nucleus's calculated couplings with measured ones.", "The gradients are those of the magnetic state, whose order, uneven filling of the orbitals or slight distortion can give a site a gradient or an asymmetry that the structure's symmetry forbids.", "Where the asymmetry is near 1, the signs and Vzz's axis say little."], "caution": "The crystal's structure or ground state is in some doubt; see the notes after the results.", "values": {"sites": {"Ru": {"isomer_shift_mm_per_s": 0.08, "quadrupole_coupling_mm_per_s": -0.24, "Vzz_1e21_V_per_m2": -3.04, "asymmetry": 0.86, "Vzz_axis": "along b", "contact_hyperfine_field_T": null}}}, "structure": {"cell": {"a": 17.074, "b": 5.063, "c": 6.633, "beta": 106.21}, "sites": [["Y", "4i", 0.0909, 0, 0.4421], ["Y", "4i", 0.1703, 0, 0.9751], ["Y", "4i", 0.3002, 0, 0.6761], ["Y", "4i", 0.4624, 0, 0.2048], ["Ni", "4i", 0.3099, 0, 0.2852], ["Ru", "2a", 0, 0, 0]], "relaxed_in": "r²SCAN", "starting_structure": "a calculated one from the Alexandria database"}, "ground_state": {"method": "r²SCAN", "program": "dft", "energy_above_hull_meV_per_atom": 59, "magnetic_order": "ferromagnetic"}, "notes_on_the_results": {"notes": ["At Ru the calculation gives a contact hyperfine field of +1.6 T, counted as positive along the crystal's net spin moment.", "By Löwdin's projections, Ru's d orbitals hold 7.56 electrons, and dxy + dx²−y² − (dxz + dyz)/2 − dz² is −0.07, with z along the axis of Vzz. These counts move charge from anions to cations, so they compare only between sites with like neighbours, and to about 0.03 electron. A positive imbalance makes Vzz more positive, but uneven p orbitals, which aren't counted, often outweigh it.", "The remaining notes are on the crystal's structure and ground state.", "DFT often gives a metal weak moments that the real one lacks, so this one's may not be real."]}, "run_times": {"this_property": ["r²SCAN single point with electric field gradients, 2 runs (11 atoms, spin-polarised): 62 s (360 k-points) and 89 s (768 k-points) on 16 vCPUs (AMD EPYC).", "r²SCAN single point (11 atoms, 360 k-points, spin-polarised): 84 s on 16 vCPUs (AMD EPYC).", "Together these used 63 vCPU-minutes."]}}